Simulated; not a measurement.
{"formula": "HfCrAl", "space_group": "Imma", "property": "plasma frequency and Fermi velocity", "method": {"name": "r²SCAN", "program": "The DFT code and BoltzTraP2 26.3.1", "known_error": "In our tests on 28 metals, its plasma frequencies missed the measured ones by 13% in the median and were mostly too high, most of all in the magnets Fe and FeSn, at 1.7 and 2.6 times the measured."}, "notes": ["BoltzTraP2 interpolated the bands from 2008 irreducible k-points. The sums over the Fermi surface are at 300 K, without spin–orbit coupling, averaged over magnetic domains. The plasma frequency is Drude's, unscreened. All electrons are taken to have one mean free path λ, which isn't calculated. Correlations that make electrons heavier are left out.", "These are the figures of the magnetic order that is given, and can change much with that order.", "The remaining notes are on the crystal's structure and ground state.", "r²SCAN puts the magnetic metals Cr, Fe and Co too low in energy beside many of their compounds, so one that has been made can seem unstable, most of all where that element is among its competing phases.", "r²SCAN can give a metal moments that are too large, or that the real one lacks, and can choose the wrong order.", "r²SCAN's large moments on Cr made several metals' volumes over 5% too large in our tests."], "caution": "The crystal's structure or ground state is in some doubt; see the notes after the results.", "values": {"plasma_frequency_eV": 2.34, "rms_fermi_velocity_1e5_m_per_s": 2.06, "resistivity_times_mean_free_path_1e-16_ohm_m2": 20.5, "lowest_plasma_frequency_eV": 2.22, "highest_plasma_frequency_eV": 2.46, "resistivity_times_mean_free_path_along_best_axis_1e-16_ohm_m2": 18.0, "resistivity_times_mean_free_path_along_worst_axis_1e-16_ohm_m2": 22.9}, "structure": {"cell": {"a": 5.187, "b": 5.304, "c": 7.4}, "sites": [["Hf", "4e", 0, 0.25, 0.6215], ["Cr", "4c", 0.25, 0.25, 0.25], ["Al", "4a", 0, 0, 0]], "relaxed_in": "r²SCAN", "starting_structure": "a calculated one from the Alexandria database"}, "ground_state": {"method": "r²SCAN", "program": "dft", "energy_above_hull_meV_per_atom": 47, "magnetic_order": "antiferromagnetic"}, "notes_on_the_results": {"notes": ["The plasma frequency is 2.46 eV along a, 2.32 along c and 2.22 along b, with a root mean square of 2.34. On their own k-mesh, these sums have 0.83 states per eV and atom at the Fermi level.", "The resistivity times λ is 18.0 × 10⁻¹⁶ Ω m² along a, 21.0 along c and 22.9 along b, with a harmonic mean of 20.5.", "The remaining notes are on the crystal's structure and ground state.", "In its magnetic order, a distortion strains the crystal by up to 0.6% and shifts atoms by up to 0.01 Å, which is averaged out in the structure that is given."]}, "run_times": {"this_property": ["r²SCAN single point with band energies, 10 runs (12 atoms, 480 k-points, spin-polarised): from 30 s (bands at 104 k-points) to 2.4 min (bands at 270 k-points) on 16 vCPUs, summing to 11 min.", "BoltzTraP2, band interpolation and Boltzmann transport, 4 runs (12 atoms, 18 bands): from 5 s (104 irreducible k-points) to 23 s (2,008 irreducible k-points) on 4 vCPUs (AMD EPYC), summing to 40 s.", "Together these used 3.0 vCPU-hours."]}}